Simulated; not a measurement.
{"formula": "V5Se2S2", "space_group": "C2/m", "property": "altermagnetism and spin splitting", "method": {"name": "r²SCAN", "program": "dft", "known_error": "Its classing of a given order agreed with a second analysis for all 137 antiferromagnets in our tests, so it is as sure as the calculated order and structure."}, "notes": ["In the calculated order, spins are opposed in all of the V1–V3 pairs at 2.73 Å and in all of the V1–V2 pairs at 2.73 Å. An element's sites are numbered as they come in the structure. The real crystal's pattern can be another.", "The remaining notes are on the crystal's structure and ground state.", "r²SCAN can give a metal moments that are too large, or that the real one lacks, and can choose the wrong order.", "r²SCAN's large moments on V made several metals' volumes over 5% too large in our tests."], "caution": "The crystal's structure or ground state is in some doubt; see the notes after the results.", "values": {"is_altermagnet": false, "largest_spin_moment_within_a_sphere_μB": 1.98}, "structure": {"cell": {"a": 12.967, "b": 3.516, "c": 9.103, "beta": 133.08}, "sites": [["V", "2a", 0, 0, 0], ["V", "4i", 0.3112, 0, 0.6975], ["V", "4i", 0.3813, 0, 0.0777], ["Se", "4i", 0.0626, 0, 0.3463], ["S", "4i", 0.2564, 0, 0.1873]], "relaxed_in": "r²SCAN", "starting_structure": "a calculated one, made by putting other elements into a structure from the Materials Project or the Crystallography Open Database and relaxing it with the learned potential PET-OMat"}, "ground_state": {"method": "r²SCAN", "program": "dft", "energy_above_hull_meV_per_atom": 83, "magnetic_order": "antiferromagnetic"}, "notes_on_the_results": {"notes": ["It isn't an altermagnet, since a translation takes one spin's atoms to the other's, which makes the two spins' bands the same at every k-point. None of the orders that were searched is one.", "The remaining notes are on the crystal's structure and ground state.", "The ground state's bands, in r²SCAN, touch or overlap only slightly, and that functional can close a real gap."]}}